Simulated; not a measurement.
{"material": "amorphous B₅₀Si₅₀ oxynitride with 30% N", "nominal_atomic_percent": {"B": 19.83, "N": 18.1, "O": 42.24, "Si": 19.83}, "how_its_cells_were_made": "The learned potential PET-MAD-S 1.6 cooled 6 melts of about 100 atoms (starting temperature 4100 to 4500 K) at 110 to 120 K/ps, with its pressure corrected to DFT's, to 45% of their starting temperature, and then to 300 K in a few ps. VASP, in r²SCAN+rVV10 without spin, then relaxed each glass's atoms and volume at 0 K. Springs kept the hot anions from pairing. So fast a quench leaves more disorder than a real glass has, and the composition may really crystallise or unmix.", "caution": "Some of these results are doubtful; see the notes after them.", "cells": 6, "density": {"method": "The volume that VASP's r²SCAN+rVV10 gave after the learned potential's quench.", "known_error": "It was 4% from the measured density (root mean square) in 45 oxide glasses and dense films.", "caution": "Some of these results are doubtful; see the notes after them.", "g_per_cm3": 2.18, "notes_on_the_results": {"caution": ["In cell 6, 9.4% of the volume lies over 2.2 Å from any atom, where another cell of this glass has 3%. Such holes can put the density, the conductivity and the dielectric constants far under a dense film's."]}}, "thermal_conductivity": {"method": "Calculated by the harmonic theory of Allen and Feldman, in r²SCAN+rVV10 without spin, by our plane-wave PAW DFT code. That relaxed each cell's atoms again at its volume, to 0.003 eV/Å, and found its force constants by perturbation theory, at 500 eV and Γ. They were interpolated to 4×4×4 wavevectors, with the long-ranged forces of the Born charges. A mode's diffusivity sums its couplings to the others by the heat flux, and we gave that sum's delta function a Gaussian's standard deviation of 1.8 to 2 meV, which is four spacings of the lower half of the modes. The modes have Bose–Einstein statistics, and the structure is frozen at every temperature. Anharmonicity, the long free paths of sound waves, any electrons' heat and a film's interfaces are left out.", "known_error": "It usually reads low, and it failed its check on films. For about 55 bulk oxide glasses at room temperature, it gave a median 0.8 of the measured value, and 0.65 to 1.1 for eight in ten. About a quarter of those were measured as diffusivities, which we multiplied by our own heat capacities. For 19 oxide and nitride films the median was 0.8 too, but that range was 0.5 to 1.6, and it predicted the changes between one laboratory's films no better than assuming none. In–Zn and In–Ga–Zn oxides read 0.45 to 0.75, and no oxide of Hf or Zr could be checked. Other temperatures are nearly unchecked, and the cold values can be much lower still, as Si₃N₄'s was at 100 K.", "numerical_tests": "In tests on three to fourteen oxide cells each, other k-points, a higher cutoff or HSE06 moved the value at 300 K by under 2%. Twice the atoms moved Al₂O₃'s by 2%, and SiO₂'s by −1 ± 8%. VASP's force constants, with our own sum, agreed within 3% in two cells.", "at_300_k_w_per_m_k": 0.816, "its_standard_error_over_the_cells": 0.03, "by_cell_at_300_k_w_per_m_k": {"1": 0.959, "2": 0.795, "3": 0.704, "4": 0.813, "5": 0.811, "6": 0.811}, "thermal_diffusivity_at_300_k_mm2_per_s": 0.482, "by_temperature_w_per_m_k": {"100 K": 0.362, "150 K": 0.523, "200 K": 0.645, "250 K": 0.74, "300 K": 0.816, "400 K": 0.925, "500 K": 0.999, "600 K": 1.05}}, "minimum_thermal_conductivity": {"method": "Cahill and Pohl's formula, for comparison, with the speeds of sound from Voigt's averages of VASP's r²SCAN+rVV10 elastic constants. For those a learned potential proposed how the ions follow a strain.", "known_error": "For about 75 oxides and nitrides, the value at 300 K was a median 1.0 times the measured one, and 0.7 to 1.6 for eight in ten. Such cells' Young's moduli average about a fifth under the measured ones, so the speeds are probably a tenth low.", "longitudinal_and_transverse_speeds_km_per_s": [6.61, 3.72], "at_300_k_w_per_m_k": 1.2, "at_high_temperature_w_per_m_k": 1.4}, "thermodynamics": {"method": "Our harmonic sums over the same r²SCAN+rVV10 modes of our DFT code, at constant volume.", "known_error": "They weren't checked against measurements. They leave out anharmonicity, expansion, the glass transition and the configurational entropy.", "heat_capacity_j_per_g_k": {"100 K": 0.249, "150 K": 0.403, "200 K": 0.543, "250 K": 0.668, "300 K": 0.777, "400 K": 0.951, "500 K": 1.08, "600 K": 1.16}, "vibrational_entropy_at_300_k_j_per_k_and_mole_of_atoms": 11.7, "zero_point_energy_mev_per_atom": 120.0}, "vibrations": {"method": "Our sums over the same harmonic r²SCAN+rVV10 modes and Allen–Feldman diffusivities of our DFT code, with the cells pooled. A participation ratio is 1 where all atoms share a mode's energy equally.", "known_error": "They weren't checked against measurements. In four cells of various glasses, VASP's wavenumbers agreed within about 5 cm⁻¹ (root mean square). So small a cell describes the lowest band poorly, and overstates a localised mode's participation ratio.", "columns": ["per cent of the modes", "their mean diffusivity in mm²/s", "per cent of the conductivity at 300 K", "their mean participation ratio at Γ", "per cent of the infrared intensity at Γ, by the Born charges of every cell"], "by_wavenumber_per_cm": {"0 to 100": [4.5, 0.887, 15.3, 0.38, 0.0], "100 to 200": [9.5, 0.673, 24.1, 0.42, 0.1], "200 to 300": [9.7, 0.557, 18.8, 0.43, 0.5], "300 to 400": [10.2, 0.492, 15.7, 0.45, 2.0], "400 to 500": [9.9, 0.37, 9.9, 0.43, 4.0], "500 to 600": [7.1, 0.297, 4.8, 0.39, 2.9], "600 to 700": [7.9, 0.275, 4.0, 0.29, 3.1], "700 to 800": [7.0, 0.304, 3.1, 0.33, 4.4], "800 to 900": [6.1, 0.224, 1.6, 0.27, 9.6], "900 to 1000": [6.1, 0.169, 0.9, 0.19, 9.7], "1000 to 1100": [5.9, 0.181, 0.7, 0.17, 17.6], "1100 to 1200": [4.5, 0.177, 0.4, 0.16, 10.0], "1200 to 1300": [3.7, 0.204, 0.3, 0.14, 13.1], "1300 to 1400": [4.2, 0.305, 0.3, 0.15, 13.4], "1400 to 1500": [2.7, 0.243, 0.1, 0.11, 6.2], "1500 to 1600": [0.4, 0.092, 0.0, 0.04, 0.8], "1800 to 1900": [0.2, 0.016, 0.0, 0.02, 0.7], "1900 to 2000": [0.2, 0.026, 0.0, 0.02, 1.1], "2000 to 2100": [0.1, 0.039, 0.0, 0.02, 0.7]}}, "dielectric_response": {"method": "Perturbation theory in r²SCAN+rVV10 by our DFT code, on a shifted 2×2×2 mesh, with the ions' part from the harmonic modes at Γ. One soft mode can dominate that part in a cell, so these are medians over every cell.", "known_error": "These weren't themselves checked against measurements. In 356 oxide cells both constants were a median 2% above those of a method in VASP, whose static constant erred by about 25% against measured oxides. That one was 1.6 to 1.8 times too high for five of nine films with much La or Zr, and only 0.4 to 0.6 of the four highest measured constants, those of Nb₂O₅, SrTa₂O₆, LaLuO₃ and a bismuth borate.", "electronic_dielectric_constant": 2.49, "static_dielectric_constant": 4.24, "mean_born_charges_e": {"B": 2.08, "N": -1.92, "O": -1.67, "Si": 3.22}}, "notes_on_the_results": {"caution": ["In these cells, as last relaxed in r²SCAN+rVV10 by our DFT code, boron has only two neighbours within 2 Å at 9 of 119 sites. The learned potential's fast quench often leaves such atoms, which a real glass needn't have. In r²SCAN+rVV10, cells with them typically have a harmonic mode at 1,800 to 2,100 cm⁻¹, which cells without them lack."]}, "run_times": ["r²SCAN+rVV10 relaxation, perturbation theory with a field and Allen–Feldman sums in our DFT code, 6 runs (98 to 101 atoms): 291 to 480 s each on 16 vCPUs (AMD EPYC)."]}